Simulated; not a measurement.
{"formula": "V12AlAs3", "space_group": "Pmmm", "property": "relaxed structure and formation energy", "method": {"name": "r²SCAN", "program": "dft", "known_error": "On alloys and other crystals with few anions or none in our tests, it missed measured formation enthalpies by 0.05 eV per atom and volumes by 1.5% on average. Its competing phases and elements may have used any of our builds. Put on one zero, their energies agreed within 0.13 meV per atom in nine of ten, but about one magnetic run in fifty ended in another state."}, "notes": ["A learned potential took the relaxation's first steps, and DFT finished it. No distortion of lower symmetry was looked for, except any that an order of spins or orbitals brings, so the crystal may be unstable against one.", "The hull is built from a list of measured and predicted phases of these elements, in the same method. Most of those were relaxed by a learned potential and then loosely by DFT, which in a few left the potential's cell as it was.", "In our tests the cohesive energies of 22 transition metals missed by 0.4 eV per atom on average, and a compound carries its elements' errors in proportion.", "The states at the Fermi level are averaged over about 0.1 eV.", "A label such as V1 counts that element's sites, in the structure's order.", "The formation energy is relative to bcc V, fcc Al and black As (not its usual form).", "Our list of phases has no other structure of this formula, so none was compared."], "values": {"formation_energy_eV_per_atom": -0.438, "energy_above_hull_meV_per_atom": 27, "cohesive_energy_eV_per_atom": 4.7, "band_gap_eV": 0.0, "states_at_fermi_level_per_eV_per_atom": 1.1, "unenhanced_sommerfeld_coefficient_mJ_per_K2_per_mol_of_atoms": 2.6, "density_g_per_cm3": 6.78, "volume_Å3_per_atom": 13.2, "magnetic_order": "none", "dimensions_of_bonding": 3, "is_polar": false, "nearest_neighbours_Å": {"V–V": 2.34, "V–As": 2.62, "V–Al": 2.65}, "neighbours": {"V1 and V3": "10 V (2 at 2.35 to 2.38 and 8 at 2.90 to 2.91 Å), 2 As at 2.64 Å and 2 Al at 2.65 Å", "V2 and V4": "10 V (2 at 2.35 to 2.38 and 8 at 2.87 to 2.89 Å) and 4 As at 2.64 to 2.65 Å", "V5": "10 V (2 at 2.34 to 2.38 and 8 at 2.87 to 2.91 Å), 3 As (1 at 2.62 and 2 at 2.64 Å) and 1 Al at 2.67 Å", "Al": "12 V (8 at 2.65 and 4 at 2.67 Å) [icosahedron]", "As1 and As2": "12 V at 2.62 to 2.65 Å [AsV₁₂ icosahedron]"}, "lowest_mixture_of_other_formulas": [{"formula": "V3As", "space_group": "Pm-3n", "share_of_atoms": 0.75, "formation_energy_eV_per_atom": -0.527, "structure_is_from": "the Materials Project"}, {"formula": "V3Al", "space_group": "Fm-3m", "share_of_atoms": 0.25, "formation_energy_eV_per_atom": -0.278, "structure_is_from": "our own calculations"}], "energy_above_that_mixture_meV_per_atom": 27}, "structure": {"cell": {"a": 4.73, "b": 4.729, "c": 9.445}, "sites": [["V", "2i", 0.2488, 0, 0], ["V", "2j", 0.248, 0, 0.5], ["V", "2r", 0, 0.5, 0.1262], ["V", "2r", 0, 0.5, 0.3749], ["V", "4v", 0.5, 0.2479, 0.2525], ["Al", "1f", 0.5, 0.5, 0], ["As", "1h", 0.5, 0.5, 0.5], ["As", "2q", 0, 0, 0.2498]], "relaxed_in": "r²SCAN", "before_relaxation": {"source": "a guess, made by putting other elements into another crystal's structure, and relaxing or resizing it with learned potentials", "space_group": "Pmmm", "cell": {"a": 4.73, "b": 4.733, "c": 9.463}, "sites": [["V", "2i", 0.2493, 0, 0], ["V", "2j", 0.2497, 0, 0.5], ["V", "2r", 0, 0.5, 0.1253], ["V", "2r", 0, 0.5, 0.3751], ["V", "4v", 0.5, 0.2494, 0.252], ["Al", "1f", 0.5, 0.5, 0], ["As", "1h", 0.5, 0.5, 0.5], ["As", "2q", 0, 0, 0.2492]]}}, "notes_on_the_results": {"notes": ["Through their 2 As, V1 and V3 each share an edge with 1 V, and corners with 20 V (V–As–V 67 to 180°). Through their 4 As, V2 and V4 each share edges with 10 V, and corners with 24 V (V–As–V 113 to 180°). Through its 3 As, V5 shares edges with 5 V, and corners with 23 V (V–As–V 54 to 180°). That count leaves out Al.", "The relaxed crystal is itself among the listed phases, one built by analogy with a form of V₁₂AlSn₃.", "No lower state came from starting with parallel or opposed spins."]}, "run_times": {"relaxation_and_ground_state": ["The learned potential PET-OMat, first guess at the structure, which DFT may not use (16 atoms): 7 s on 4 vCPUs (Intel Xeon).", "r²SCAN single point, 3 runs (16 atoms): from 16 s (144 k-points, light settings) to 20 s (48 k-points, spin-polarised) on 4 vCPUs (AMD EPYC), summing to 53 s.", "r²SCAN single point, 19 runs: from 7 s to 32 s (both of those: 16 atoms, 144 k-points, spin-polarised, light settings) on 16 vCPUs (AMD EPYC), summing to 4.8 min.", "r²SCAN relaxation (16 atoms, 180 k-points, 6 steps): 13 s on 16 vCPUs (AMD EPYC).", "r²SCAN single point with band energies (16 atoms, 216 k-points, bands at 207 k-points): 19 s on 16 vCPUs (AMD EPYC).", "Together these used 90 vCPU-minutes."]}}